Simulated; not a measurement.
{"formula": "C10H6O4", "space_group": "P2_1/c", "property": "band gap", "method": {"name": "HSE06, without phonons or spin–orbit coupling, but for the values that name the coupling", "program": "dft", "known_error": ""}, "notes": ["Coordinates of k are in the reciprocal axes of the conventional cell."], "structure": {"cell": {"a": 6.005, "b": 12.095, "c": 5.553, "beta": 108.86}, "sites": [["C", "4e", 0.0809, 0.0224, 0.4439], ["C", "4e", 0.1775, 0.6282, 0.6697], ["C", "4e", 0.1907, 0.5182, 0.7771], ["C", "4e", 0.3014, 0.1563, 0.378], ["C", "4e", 0.3313, 0.0705, 0.2354], ["H", "4e", 0.0692, 0.6894, 0.7268], ["H", "4e", 0.376, 0.2381, 0.4146], ["H", "4e", 0.4455, 0.0693, 0.1199], ["O", "4e", 0.1495, 0.1283, 0.506], ["O", "4e", 0.2852, 0.6536, 0.5244]], "relaxed_in": "r²SCAN+rVV10", "starting_structure": "a measured one from the Crystallography Open Database"}, "values": {"band_gap_eV": 2.51, "gap_type": "indirect", "valence_top_at": "Γ", "conduction_bottom_at": "zone-boundary point k = (0, 0.5, 0.5)", "least_direct_gap_eV": 2.54, "least_direct_gap_at": "zone-boundary point k = (0, 0.5, 0.5)", "band_gap_with_spin_orbit_eV": 2.51}, "ground_state": {"method": "r²SCAN+rVV10", "program": "dft", "energy_above_hull_meV_per_atom": 351, "band_gap_eV": 1.88, "magnetic_order": "none"}, "notes_on_the_results": {"notes": ["Spin–orbit coupling doesn't change the gap in r²SCAN on this structure, and so is taken not to change HSE06's."]}, "run_times": {"this_property": ["HSE06 single point with band energies (40 atoms, 24 k-points, bands at 4 k-points): 38 s on 16 vCPUs (Intel Xeon).", "r²SCAN single point (40 atoms, 24 k-points): 17 s on 4 vCPUs (Intel Xeon).", "r²SCAN single point (40 atoms, 96 k-points): 15 s on 16 vCPUs (Intel Xeon).", "r²SCAN single point with band energies, 2 runs (40 atoms, 24 k-points): 6 s (bands at 12 k-points) and 23 s (bands at 77 k-points) on 16 vCPUs (Intel Xeon).", "r²SCAN+SOC single point with band energies (40 atoms, 24 k-points, with a search for the band edges over many further k-points): 27 s on 16 vCPUs (Intel Xeon).", "Together these used 30 vCPU-minutes.", "Of these, the runs added for a study of the band edges with spin–orbit coupling (methods run: r²SCAN, r²SCAN+SOC) used 20 vCPU-minutes.", "A calculation may also rest on runs that weren't added for it."]}}